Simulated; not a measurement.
{"formula": "LiRuTeO6", "space_group": "P4_2nm", "property": "magnetic ordering temperature, exchange couplings and magnons", "method": {"name": "r²SCAN fit to collinear orders' energies, with a classical Monte Carlo", "program": "The DFT code and UppASD 6.0.2", "known_error": "On insulators in our tests, it came within a quarter of the measured ordering temperature for 8 of 17, and was mostly too high."}, "notes": ["The couplings are from the energies of collinear orders, with the relaxed crystal held. 14 runs were made, in cells of up to 36 atoms. The k-meshes have 50 to 100 points.", "The magnons are from linear spin-wave theory without anisotropy.", "The Curie–Weiss temperature is much rougher than an ordering temperature, and can have the wrong sign where couplings compete.", "A coupling's neighbours are the number of such pairs that an atom of its first site has, on average.", "With the same couplings, quantum spins S would have mean-field and Curie–Weiss temperatures (S + 1)/S times as large as these classical ones.", "The values leave out spin–orbit coupling.", "The remaining notes are on the crystal's structure and ground state.", "The magnetic orders were compared without spin–orbit coupling, which is strong on Ru, and can change which is lowest.", "r²SCAN can choose the wrong magnetic order, or give one to a crystal that really has none."], "caution": "Some of these results are doubtful; see the notes after them.", "values": {"neel_temperature_K": 40, "mean_field_temperature_K": 71, "curie_weiss_temperature_K": -99, "model_keeps_the_order": true, "magnon_bandwidth_meV": 15, "fastest_magnon_speed_km_per_s": 5.8, "slowest_magnon_speed_km_per_s": 2.3, "mean_spins_with_what_they_induce_μB": {"Ru": 3.0}, "chief_couplings": [{"pair": "Ru–Ru", "distance_Å": 4.63, "neighbours": 4, "spins": "opposed", "J_meV": -5.18}, {"pair": "Ru–Ru", "distance_Å": 5.52, "neighbours": 4, "spins": "opposed", "J_meV": -0.3}, {"pair": "Ru–Ru", "distance_Å": 6.54, "neighbours": 2, "spins": "parallel", "J_meV": -1.82}]}, "structure": {"cell": {"a": 4.628, "c": 8.897}, "sites": [["Li", "2a", 0, 0, 0], ["Ru", "2a", 0, 0, 0.3275], ["Te", "2a", 0, 0, 0.6689], ["O", "4c", 0.1871, 0.1871, 0.4991], ["O", "4c", 0.2036, 0.2036, 0.1717], ["O", "4c", 0.1995, 0.1995, 0.8259]], "relaxed_in": "r²SCAN", "starting_structure": "a calculated one from the Alexandria database"}, "ground_state": {"method": "r²SCAN", "program": "dft", "energy_above_hull_meV_per_atom": 2, "magnetic_order": "antiferromagnetic"}, "notes_on_the_results": {"notes": ["They are fitted to E = −Σ J e·e over pairs of unit vectors, so a positive J favours parallel spins. There are 5 couplings, out to 8.9 Å, which take in those of longer bonds. Of the couplings, 2 are too small to tell from none, and taken as none. The fit has no separate term for 3 bonds within that reach, the shortest at 6.54 Å, so their couplings are either missing or taken in by others. The fit misses the energies by 0.35 meV per spin, where those energies span 22 meV per spin. So large a misfit could hide weak couplings that matter, so the results are rough.", "All of one atom's couplings add up to: Ru +18.3 meV. In such a sum each counts as positive where it favours this order. In the model, parallel spins lie 22 meV per spin above this order, with the structure held.", "In the model this order is stable against every small turn, so no spiral, canting or other order lies lower.", "The remaining notes are on the crystal's structure and ground state.", "Without a U, the gap in r²SCAN of a compound with moments on an open d shell can be several times too narrow."]}, "run_times": {"this_property": ["r²SCAN single point, 12 runs (36 atoms, spin-polarised): from 12 s (50 k-points) to 39 s (60 k-points) on 16 vCPUs (Intel Xeon), summing to 4.7 min.", "r²SCAN single point, 2 runs (18 atoms, 100 k-points, spin-polarised): 23 to 31 s each on 4 vCPUs (Intel Xeon).", "UppASD, classical Heisenberg Monte Carlo temperature scan with the model's ground state and spin waves (4 spins and 20 couplings per cell, supercells of some thousands of spins): 25 s on 16 vCPUs (AMD EPYC).", "Together these used 85 vCPU-minutes."]}}